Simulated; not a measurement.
{"step": "Al(CH3)3* → Al(CH3)2* + CH3*", "covered_by": "CH2CHCH2*, 3 in the cell, or 2.9 a nm²", "face": "IrAl(110)", "about": "Part of a network of reactions for the thermal atomic layer deposition of IrAl on itself. The slab was cut from the crystal at rev-vdW-DF2's lattice (a = 3.006 Å), and is 6.5 Å thick, with its lowest 50% of atoms held and Al and Ir outermost. In rev-vdW-DF2 it had the lowest surface energy, by only 1 to 3%, of 8 endings of 5 low-index faces that aren't polar, each in its smallest cell, at chemical potentials midway between those of the film's equilibria with its two neighbouring solids. In rev-vdW-DF2's tests of this slab with Cl, CO and an adatom, a finer k-mesh than the energies' moved an energy of adsorption by up to 0.04 eV (2.2%), a wider cell (where the site was the same) by 0.02 eV (1.0%), and more held layers by 0.08 eV (4.1%), where the percentages are of those energies' mean size.", "method": "Plane-wave PAW DFT in our DFT code. rev-vdW-DF2 made the structures and vibrations, from starts that learned potentials proposed, and r²SCAN+rVV10, optB88-vdW and RPBE are single points on those structures. optB88-vdW is close kin to rev-vdW-DF2, so their agreement shows little. RPBE has no dispersion, so it binds large fragments too weakly, to the slab and to each other. A star marks what is adsorbed. Energies are electronic, with no zero-point energy unless they say so. PET-MAD ran with D3 dispersion. The slab is Al32Ir32, with its lowest 32 atoms held, in a cell of 1.02 nm² by 25 Å, with a dipole correction. Its k-mesh is 2×2 shifted for structures and 3×3 for energies, which are extrapolated from a Gaussian smearing of 0.2 eV. Each energy had a search for lower electronic states. rev-vdW-DF2's also tested for a magnet, and the other methods have spin only where it found one. In a bond or a structure the slab's atoms are marked (s) and the layer's (l), and z is from the slab's highest atom under the layer alone. Atoms count as bonded within 1.22 times the sum of their covalent radii plus 0.1 Å, and hollows of different stacking aren't told apart. Wavenumbers are with the slab held still, so by the reduced mass the stretch of a bond to one of its atoms is too low, by up to about half where that atom is much the lighter. The layer is held still too, so the stretch of a heavy atom's bond to one of its light atoms can be several times too low. The layer's copies are spectators, and whatever the equation names is added to them. Every structure has that same count, which stay whole on the slab but are arranged anew, and its energy is taken against the layer alone, as its own search arranged it, which needn't be the lowest way. What is added can squeeze the spectators into the rest of a small cell, which can cost more than on a wide face at this coverage. Only a metal atom that is added, bare or in a complex, may bond to spectators, and not if one of its ligands is their like. Any other bond to one counts as another species, and so as another step. Whether such a layer would form, or last at a process's temperature, isn't tested here. Each reactant and product is at its lowest found, in a cell of its own with the whole layer. But Al(CH3)3* was sought by landing the free molecule, so a lower form may lie behind a barrier. A path may pass through such a form, and the values still count from the given one.", "the_layer_alone_in_rev-vdW-DF2": {"copies_by_their_bonds": {"C to 1 Ir (×3)": 3}}, "search": "The learned potential PET-MAD began 18 scans and 40 guesses with the bonds half made, tried tops in 96 further arrangements of the spectators, and refined the lowest. DFT tried 1 of its lowest paths, and a lower one may exist. Moves between sites, of the spectators too, are taken to be faster than the step.", "known_errors": ["Against 15 barriers of small molecules on Ru, Rh, Ir and NiAl, derived from measurements (three are those of functionals that match molecular beams, one of them RPBE), the mean absolute error was 0.41 eV (46% of the mean size) in rev-vdW-DF2, 0.50 (55%) in r²SCAN+rVV10, 0.35 (39%) in optB88-vdW and 0.16 (18%) in RPBE. On average rev-vdW-DF2 put the 7 from the gas 0.56 eV (77%) too low, the 5 splittings on the surface 0.29 eV (31%) too low and the 3 recombinations 0.28 eV (22%) too high. In rev-vdW-DF2, 29 differences between them of over 0.2 eV (0.87 on average) were 58% off, and 86% had the right sign. So rev-vdW-DF2 missed our pass mark (0.2 eV and 25%, with differences under 50% off and 85% right in sign). RPBE met it. Trends between faces are barely tested. No measured case had a halogen, a precursor or a large ligand, or was on Mo or a silicide.", "In all 26 whole reactions that were checked against tabulated enthalpies (of metal halides, carbonyls and RuO₄), all four methods put the way from the gaseous precursor to the film too far uphill, by a mean 1.6 to 1.9 eV a molecule (47% to 57% of the mean size). Their spread doesn't show this error, and how it's shared among the steps is unknown.", "That check is of clean faces. Among spectators only two values were checked, water's binding among O on Ru and CO's barrier to burning among O on Rh (with 0.44 of a layer, against the measured 0.5), and the mean absolute error was 0.18 eV (20% of the mean size) in rev-vdW-DF2, 0.33 (37%) in r²SCAN+rVV10, 0.18 (21%) in optB88-vdW and 0.27 (30%) in RPBE. These are too few for a pass.", "A lower arrangement may exist. A fragment that is no step's reactant has seldom had such a start.", "Of 161 random states and tops on covered faces, a search twice as long from another seed found one lower by over 0.1 eV for 29 (18%), by 1.12 eV at most, and only a higher one for 25. It found one for 1 of the 2 that had none.", "In 14 random cases with no spin in the narrower cells, VASP's r²SCAN+rVV10 gave the saddles' heights over their two ends within 0.008 eV of this program's on average (1.0% of their mean size), and 0.04 eV at worst."], "outcome": "On the lowest proposed path DFT found no saddle, and its start relaxed straight to the products. The top is no stationary point: DFT relaxed it with its reacting coordinates held where PET-MAD's path was highest, and with springs on any other bond within the adsorbate that was about to part.", "top_above_the_reactants_eV": {"covered": {"rev-vdW-DF2": 0.11, "r²SCAN+rVV10": 0.12, "optB88-vdW": 0.1, "RPBE": 0.1, "range": "0.02 eV, 19% of their mean size (0.02 eV without RPBE)"}, "clean": {"rev-vdW-DF2": 0.0, "r²SCAN+rVV10": 0.0, "optB88-vdW": 0.0, "RPBE": 0.0}}, "top_above_the_free_molecule_eV": {"covered": {"rev-vdW-DF2": -1.4, "r²SCAN+rVV10": -1.71, "optB88-vdW": -1.4, "RPBE": 0.17, "range": "1.88 eV, 161% of their mean size (0.31 eV without RPBE)", "signs": "differ, but only by RPBE's"}, "clean": {"rev-vdW-DF2": -1.81, "r²SCAN+rVV10": -2.07, "optB88-vdW": -1.77, "RPBE": -0.77}}, "top_above_the_products_eV": {"covered": {"rev-vdW-DF2": 0.68, "r²SCAN+rVV10": 0.66, "optB88-vdW": 0.68, "RPBE": 0.81, "range": "0.15 eV, 21% of their mean size (0.02 eV without RPBE)"}, "clean": {"rev-vdW-DF2": 0.26, "r²SCAN+rVV10": 0.34, "optB88-vdW": 0.17, "RPBE": 0.28}}, "reaction_energy_eV": {"covered": {"rev-vdW-DF2": -0.57, "r²SCAN+rVV10": -0.54, "optB88-vdW": -0.58, "RPBE": -0.72, "range": "0.18 eV, 30% of their mean size (0.04 eV without RPBE)", "signs": "agree"}, "clean": {"rev-vdW-DF2": -0.26, "r²SCAN+rVV10": -0.34, "optB88-vdW": -0.17, "RPBE": -0.28}}, "entrance": "PET-MAD pressed the molecule through the layer onto the slab and lifted it off in several ways, and DFT relaxed only the highest point of the lowest one or two, with the height of its centre held and springs that keep its bonds from stretching far, which can raise it. A point whose layer then moved by over 0.8 Å is passed over, so the easiest way in may be lower. It lay 4.5 Å from the slab, and at -0.25 eV against the free molecule in rev-vdW-DF2. So no clear barrier over the gas was seen, but the potential may hide one further in.", "rates": {"about": "By transition-state theory, at kT/h over the highest in free energy of the top and the two sides, with no tunnelling, diffusion or count of equivalent paths. Where two fragments meet, a constant is per site, and is to be multiplied by both coverages. The adsorbate's atoms vibrate harmonically on a rigid slab, with imaginary modes and those under 50 cm⁻¹ raised to that, which understates the entropy of what is loosely bound. They leave out the layer's own vibrations and the entropy of its arrangements.", "°C": [200, 300, 400], "forward": {"rev-vdW-DF2_zero_point_change_to_the_top_eV": -0.02, "rev-vdW-DF2_prefactor_over_the_top_at_300_°C_per_s": "3.7e+12", "log10_rate_constant_per_s": {"rev-vdW-DF2": [11.6, 11.8, 11.9], "r²SCAN+rVV10": [11.4, 11.7, 11.8], "optB88-vdW": [11.7, 11.8, 12.0], "RPBE": [11.7, 11.9, 12.0], "range": [0.3, 0.2, 0.2], "range_without_RPBE": [0.3, 0.1, 0.2]}}, "backward": {"rev-vdW-DF2_zero_point_change_to_the_top_eV": 0.03, "rev-vdW-DF2_prefactor_over_the_top_at_300_°C_per_s": "4.5e+11", "log10_rate_constant_per_s": {"rev-vdW-DF2": [4.2, 5.5, 6.3], "r²SCAN+rVV10": [4.3, 5.6, 6.5], "optB88-vdW": [4.1, 5.4, 6.3], "RPBE": [2.7, 4.3, 5.3], "range": [1.6, 1.3, 1.2], "range_without_RPBE": [0.2, 0.2, 0.2]}}, "from_the_gas": {"about": "Of an ideal gas that is trapped at every collision, and then either leaves or takes this step, on 15 sites a nm². It assumes a free way to where the path begins, which may be a ready hole in the layer, so the real chance may be orders of magnitude lower.", "collisions_per_site_and_s_at_10_Pa": [9500.0, 8600.0, 8000.0], "log10_chance_per_collision_if_the_way_in_is_free": {"rev-vdW-DF2": [0.0, 0.0, 0.0], "r²SCAN+rVV10": [0.0, 0.0, 0.0], "optB88-vdW": [0.0, 0.0, 0.0], "RPBE": [-9.7, -9.1, -8.7], "range": [9.7, 9.1, 8.7], "range_without_RPBE": [0.0, 0.0, 0.0]}}}, "in_rev-vdW-DF2": {"apart": {"Al(CH3)3*": "Al to 1 Al and 2 Ir; C to 1 Ir", "Al(CH3)2*": "Al to 2 Al and 2 Ir", "CH3*": "C to 1 Ir"}, "along_the_path": {"top": {"eV_against_the_top_on_the_structures_mesh": 0.0, "parting_Al1–C10_Å": 3.0, "bonded": "Al to 1 Ir; C to 1 Ir"}, "after": {"eV_against_the_top_on_the_structures_mesh": 0.01, "parting_Al1–C10_Å": 2.88, "bonded": "Al to 1 Ir; C to 1 Ir"}}, "at_the_top": {"bonds_to_the_slab_Å": {"Al1–Ir(s)": [2.45], "C10–Ir(s)": [2.17]}, "own_bonds_Å": {"Al1–C2": 2.0, "Al1–C6": 1.99}, "bader_charge_e": 0.33, "bader_charges_e": {"Al1": 2.12, "C2": -0.69, "C6": -0.68, "C10": -0.17}, "work_function_eV": {"the_layer_alone": 3.97, "with_it": 4.18}, "wavenumbers_cm-1": "65 84 105 122 147 174 190 206 230 241 281 334 447 533 562 582 620 631 714 726 731 1154 1174 1184 1392 1398 1407 1415 1418 1446 2852 2907 2920 2950 2962 2976 2998 3068 3077", "to_the_nearest_spectators_Å": ["H9–H(l) 1.92", "H3–H(l) 1.96", "H12–H(l) 2.08"], "structure_Å": "Al1 0.00 0.00 2.36; C2 -1.32 0.27 3.84; H3 -2.32 0.68 3.70; H4 -0.80 0.89 4.59; H5 -1.44 -0.73 4.30; C6 1.59 -0.53 3.44; H7 1.42 -1.52 3.91; H8 1.70 0.19 4.27; H9 2.54 -0.57 2.91; C10 1.45 2.61 2.11; H11 2.22 2.01 2.61; H12 1.56 3.65 2.47; H13 0.47 2.28 2.52; Ir(s) -0.11 0.01 -0.09; Ir(s) 1.63 2.45 -0.04; H(l) 3.34 -2.29 2.60; H(l) -2.82 2.11 2.44; H(l) 3.64 3.74 2.46"}}, "notes": ["The clean face's top is no saddle."], "doubts": ["Some of these results are doubtful; see the notes after them."], "notes_on_the_results": {"doubts": ["Al(CH3)3* is 0.56 eV higher in rev-vdW-DF2 in the lowest pose found with no bond past the usual limit.", "In rev-vdW-DF2 1 of 4 starts of Al(CH3)3* didn't stay as they were. The lowest of those became Al(CH3)2* + CH3*, 0.06 eV below the given state, which may be short-lived.", "On PET-MAD 6 of 56 starts of Al(CH3)3* broke up, so it may split where it reaches the slab, as most of those starts put it in a ready hole in the layer. Its state is only the lowest that stayed whole.", "Al(CH3)3* on the clean face is 0.23 eV higher in rev-vdW-DF2 in the lowest pose found with no bond past the usual limit.", "In rev-vdW-DF2 1 of 4 starts of Al(CH3)3* on the clean face didn't stay as they were. The lowest of those became Al(CH3)2* + CH3*, 0.03 eV below the given state, which may be short-lived."]}, "run_times": ["a search for a fragment's layers with the learned potential PET-MAD (144 atoms): 3,051 s on 16 vCPUs (AMD EPYC).", "anneals by molecular dynamics, and relaxations with a learned potential, and not DFT (88 atoms): 95 s on one shared H100.", "relaxations with a learned potential, and not DFT (88 atoms): 2 s on one shared H100.", "rev-vdW-DF2 relaxation of a slab in our DFT code, 4 runs (88 atoms): 91 to 129 s each on 16 vCPUs (AMD EPYC).", "rev-vdW-DF2 single point on a slab in our DFT code, with a search for lower electronic states, 3 runs (88 to 101 atoms): 20 to 283 s each on 16 vCPUs (AMD EPYC).", "a search for a fragment's poses with the learned potential PET-MAD (77 atoms): 707 s on 16 vCPUs (Intel Xeon).", "a search for a step's saddles with the learned potential PET-MAD, 2 runs (77 to 101 atoms): 745 to 2,000 s each on 16 vCPUs (AMD EPYC, Intel Xeon).", "a search for a fragment's poses among spectators with the learned potential PET-MAD (101 atoms): 878 s on 16 vCPUs (AMD EPYC).", "rev-vdW-DF2 search for a saddle and its ends in our DFT code, with the learned potential PET-MAD choosing the steps (101 atoms): 234 s on 16 vCPUs (AMD EPYC).", "r²SCAN+rVV10 single point on a slab in our DFT code, with a search for lower electronic states, 2 runs (88 to 101 atoms): 162 to 223 s each on 16 vCPUs (AMD EPYC, Intel Xeon).", "optB88-vdW single point on a slab in our DFT code, with a search for lower electronic states, 2 runs (88 to 101 atoms): 33 to 61 s each on 16 vCPUs (AMD EPYC).", "RPBE single point on a slab in our DFT code, with a search for lower electronic states, 2 runs (88 to 101 atoms): 30 to 39 s each on 16 vCPUs (AMD EPYC).", "rev-vdW-DF2 force constants of an adsorbate by finite differences in our DFT code, 3 runs (101 atoms): 384 to 828 s each on 16 vCPUs (AMD EPYC, Intel Xeon)."]}